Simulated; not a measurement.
{"formula": "Mn3Pt4Cu", "space_group": "Pmmm", "property": "electric field gradients and quadrupole couplings", "method": {"name": "r²SCAN", "program": "dft", "known_error": "These runs use the DFT code's usual PAW data, as the ground state did."}, "notes": ["The gradients are for atoms at rest. Vzz is the tensor's principal value of largest size. A coupling is the size of eQVzz/h, for the isotope's tabulated quadrupole moment Q (Stone, IAEA, INDC(NDS)-0833, 2021). A site's number counts its element's sites in the structure's order.", "Spin–orbit coupling is left out, which can move the gradients at and beside Pt. In our tests it moved some heavy elements' by next to nothing, and Bi's in Bi₂Se₃ by over half.", "The gradients are those of the magnetic state, whose order, uneven filling of the orbitals or slight distortion can give a site a gradient or an asymmetry that the structure's symmetry forbids. Where it makes a site's atoms differ, the largest is given. An NQR line leaves out the hyperfine field of that order, which would split it.", "The remaining notes are on the crystal's structure and ground state.", "r²SCAN can give a metal moments that are too large, or that the real one lacks, and can choose the wrong order.", "r²SCAN's large moments on Mn made several metals' volumes over 5% too large in our tests."], "caution": "Some of these results are doubtful; see the notes after them.", "structure": {"cell": {"a": 3.662, "b": 3.965, "c": 7.934}, "sites": [["Mn", "1a", 0, 0, 0], ["Mn", "2r", 0, 0.5, 0.2551], ["Pt", "1f", 0.5, 0.5, 0], ["Pt", "1h", 0.5, 0.5, 0.5], ["Pt", "2s", 0.5, 0, 0.2509], ["Cu", "1c", 0, 0, 0.5]], "relaxed_in": "r²SCAN", "starting_structure": "a calculated one from the Alexandria database"}, "values": {"sites": {"Mn1": {"Vzz_1e21_V_per_m2": -1.91, "asymmetry": 0.53, "isotope": "55Mn", "quadrupole_coupling_size_MHz": 15.2, "highest_NQR_line_MHz": 4.35}, "Mn2": {"Vzz_1e21_V_per_m2": -1.89, "asymmetry": 0.1, "isotope": "55Mn", "quadrupole_coupling_size_MHz": 15.1, "highest_NQR_line_MHz": 4.52}, "Pt1": {"Vzz_1e21_V_per_m2": 13.2, "asymmetry": 0.21, "Vzz_axis": "along a"}, "Pt2": {"Vzz_1e21_V_per_m2": 10.2, "asymmetry": 0.27, "Vzz_axis": "along a"}, "Pt3": {"Vzz_1e21_V_per_m2": 11.7, "asymmetry": 0.17, "Vzz_axis": "along a"}, "Cu": {"Vzz_1e21_V_per_m2": -1.51, "asymmetry": 0.41, "isotope": "63Cu", "quadrupole_coupling_size_MHz": 8.04, "highest_NQR_line_MHz": 4.13}}}, "ground_state": {"method": "r²SCAN", "program": "dft", "energy_above_hull_meV_per_atom": 0, "magnetic_order": "ferrimagnetic"}, "notes_on_the_results": {"notes": ["By Löwdin's projections in the DFT code, Pt1's d orbitals hold 9.14 electrons, and dxy + dx²−y² − (dxz + dyz)/2 − dz² is −0.07, with z along the axis of Vzz; Pt2's d orbitals hold 9.15 electrons, and dxy + dx²−y² − (dxz + dyz)/2 − dz² is −0.08, with z along the axis of Vzz; Pt3's d orbitals hold 9.15 electrons, and dxy + dx²−y² − (dxz + dyz)/2 − dz² is −0.08, with z along the axis of Vzz. These counts move charge from anions to cations, so they compare only between sites with like neighbours, and to about 0.03 electron. A positive imbalance makes Vzz more positive, but uneven p orbitals, which aren't counted, often outweigh it.", "The gradient at Pt1, Pt2 and Pt3 is what is left of large parts that cancel.", "At Mn1, Mn2 and Cu, a coarser mesh of k-points may change the gradient by up to a quarter, or by 0.04 × 10²¹ V/m² where it is small.", "We haven't compared a gradient at Pt1, Pt2 and Pt3 with measurement, so the known error doesn't cover it."]}, "run_times": {"this_property": ["r²SCAN single point with electric field gradients (8 atoms, 3,360 k-points, spin-polarised): 62 s on 16 vCPUs (Intel Xeon).", "r²SCAN single point with electric field gradients on a coarser k-mesh as a check (8 atoms, 1,584 k-points, spin-polarised): 41 s on 16 vCPUs (Intel Xeon).", "r²SCAN single point (8 atoms, 770 k-points, spin-polarised): 48 s on 16 vCPUs (AMD EPYC).", "Together these used 40 vCPU-minutes."]}}